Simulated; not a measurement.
{"formula": "EuVO4", "space_group": "I4_1/amd", "property": "relaxed structure and ground state", "method": {"name": "PBE", "program": "VASP 6.6.1", "in_general": "The crystal is relaxed with density functional theory in VASP, a plane-wave PAW code, using PBE, a GGA functional, with spin. DFT starts from a learned potential's guess (PET-MAD or PET-OMat) where that lies near the starting structure, and from the starting structure too where the guess goes far. A few collinear magnetic orders are tried wherever a moment survives, and the relaxation keeps the starting symmetry unless such an order lowers it. All this is at 0 K, for perfectly ordered crystals, without zero-point energy, spin–orbit coupling, a Hubbard U or long-range dispersion forces. VASP gives the energies, forces and stresses, and our own optimiser moves the atoms and the cell, with the stress corrected for the finite cutoff.", "caveats": ["The ground state's runs didn't search the filling of the open d or f shell, so a state of lower energy, perhaps with a gap, may have been missed."]}, "caution": "Some of these results are doubtful; see the notes after them.", "values": {"volume_Å3_per_atom": 14.42, "density_g_per_cm3": 5.12, "formation_energy_eV_per_atom": -2.746, "band_gap_eV": 0.0, "magnetic_order": "ferromagnetic", "net_spin_moment_μB_per_formula_unit": 6.0, "largest_atomic_spin_moment_μB": 6.03}, "structure": {"origin_choice": 2, "cell": {"a": 7.346, "c": 6.414}, "sites": [["Eu", "4a", 0, 0.75, 0.125], ["V", "4b", 0, 0.25, 0.375], ["O", "16h", 0, 0.0688, 0.2048]], "relaxed_in": "PBE", "starting_structure": "a calculated one from the Materials Project", "before_relaxation": {"space_group": "I4_1/amd", "origin_choice": 2, "cell": {"a": 7.295, "c": 6.402}, "sites": [["Eu", "4a", 0, 0.75, 0.125], ["V", "4b", 0, 0.25, 0.375], ["O", "16h", 0, 0.0685, 0.2043]]}}, "notes_on_the_results": {"notes": ["Relaxed EuVO₄: space group I4_1/amd, 12 atoms in the primitive cell, 14.42 Å³ per atom, 5.12 g/cm³", "Neighbours: Eu has 8 O (4 at 2.40 and 4 at 2.50 Å) [distorted EuO₈ triangular dodecahedron]. V has 4 O at 1.72 Å [VO₄ tetrahedron, angles 101 to 114°]. O has 1 V at 1.72 Å and 2 Eu at 2.40 and 2.50 Å. The shortest Eu–V distance is 3.21 Å.", "Formation energy: −2.746 eV per atom, from bcc Eu (space group Im-3m, antiferromagnetic in PBE), bcc V (space group Im-3m) and O₂ molecules.", "A moment of about 6 μB marks Eu as trivalent, or nearly so. The real trivalent ion has no moment in its ground state, since its orbital moment, which is left out here, cancels its spin. PBE also puts its one empty majority-spin 4f level at or just above the Fermi level, which closes any real gap or makes it far too narrow.", "Magnetism: ferromagnetic, with a net moment of 6.00 μB per formula unit (μ₀M = 0.808 T). The moments within atomic spheres, whose radii are about 0.4 of each atom's shortest bond and so grow with it, are Eu 6.03, O −0.05 μB.", "No state is clearly lower than this one, of those found from 14 collinear starts. On the structure relaxed from parallel spins, rougher runs with fewer k-points give the states these energies in meV per Eu, by the share of Eu–Eu pairs that are opposed: parallel, 0; 1/4 at 4.01 Å and 1/4 at 6.05 Å, +14.4; 1/4 at 4.01 Å and 3/4 at 6.05 Å, +19.5; half at 4.01 Å and half at 6.05 Å, +29; all at 4.01 Å and all at 6.05 Å, +64. With each relaxed and with the full k-points, the best other state of short period lies 18.8 meV per Eu higher. An order that turns over less often, as with two layers up and two down, or unevenly, as with one spin in four, lies closer to parallel spins, at +15.1 meV per Eu with the full k-points, but isn't counted as the best other state. The list leaves out further states, from +41 up.", "Band gap (PBE): none, as the valence and conduction bands overlap, by at least 0.06 eV. The density of states at the Fermi level, averaged over about 0.1 eV, is 1.67 per eV per atom. Its spin polarisation is 100%, in favour of the majority spin. It is a half-metal: the minority spin has a gap of 3.17 eV, with the Fermi level 0.57 eV above the gap's lower edge. But PBE puts europium's filled 4f states too high, which often closes a gap, and makes what is said of the two spins unreliable. The electrons here nearly fill whole bands, so the real crystal may well be a semiconductor."], "on_the_method": {"caveats": ["A moment of about 6 μB marks Eu as trivalent, or nearly so. The real trivalent ion has no moment in its ground state, since its orbital moment, which is left out here, cancels its spin. PBE also puts its one empty majority-spin 4f level at or just above the Fermi level, which closes any real gap or makes it far too narrow.", "The density of states at the Fermi level, averaged over about 0.1 eV, is 1.67 per eV per atom. Its spin polarisation is 100%, in favour of the majority spin. It is a half-metal: the minority spin has a gap of 3.17 eV, with the Fermi level 0.57 eV above the gap's lower edge. But PBE puts europium's filled 4f states too high, which often closes a gap, and makes what is said of the two spins unreliable."]}}, "run_times": {"this_calculation": ["VASP, PBE single point, 13 runs (12 atoms, spin-polarised): from 77 s (3×3×3 k-mesh, light settings) to 15 min (45 k-points, light settings) on 16 vCPUs, summing to 45 min.", "VASP, PBE single point, 9 runs (spin-polarised): from 5.6 min (24 atoms, 36 k-points, light settings) to 75 min (48 atoms, 64 k-points) on 32 vCPUs, summing to 4.0 h.", "The learned potential PET-OMat, finite-difference Hessian to precondition DFT's relaxation, 5 runs: from 6 s to 12 s (both of those: 12 atoms) on 4 vCPUs (AMD EPYC), summing to 45 s.", "VASP, PBE relaxation, 3 runs (12 atoms, spin-polarised): from 4.6 min (5×5×5 k-mesh, 2 steps) to 15 min (256 k-points, 2 steps) on 16 vCPUs (AMD EPYC), summing to 30 min.", "VASP, PBE relaxation, 3 runs (spin-polarised): from 20 min (24 atoms, 63 k-points, 2 steps) to 1.9 h (48 atoms, 36 k-points, 3 steps) on 32 vCPUs, summing to 2.6 h.", "VASP, PBE single point with band energies (12 atoms, 256 k-points, bands at 104 k-points, spin-polarised): 11 min on 16 vCPUs (AMD EPYC).", "Together these used 235 vCPU-hours."]}}